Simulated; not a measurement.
{"formula": "Cu2CdSiS4", "space_group": "I-42m", "property": "lattice thermal conductivity", "of": {"temperature_K": 600}, "method": {"name": "the phonons' Boltzmann equation with three-phonon, four-phonon and isotope scattering, and wave-like tunnelling between branches, on forces from r²SCAN", "program": "Our DFT code, phono3py 4.13 and FourPhonon 1.3, with our own scripts for the force constants", "known_error": "In our test of r²SCAN near 300 K on 7 crystals with such strongly damped phonons, it was typically a factor of 1.4 from the measured value, and mostly too low."}, "notes": ["The crystal is taken as perfectly ordered, and any mixing of its elements on one kind of site, as in a solid solution, would usually lower the conductivity, and greatly if their masses differ widely.", "The conductivity is a mean over directions, for the perfect lattice as it is at 0 K, whether or not that survives to this temperature.", "The force constants were fitted to the forces in 140 randomly displaced supercells, with Born charges found by perturbation theory in our DFT code with r²SCAN.", "The strongest bonds set the cubic forces' share, which says little of a loosely held atom.", "The carriers' medians are weighted by the heat that each mode carries, and that of the free path needn't be the product of the other two. These medians follow whichever modes still carry the heat, so more scattering can raise them.", "Branches are counted from the lowest at each wavevector.", "The phonons' mesh has 1,210 wavevectors, and a listed mode's share of the heat is that of all its equivalent wavevectors together. The modes nearest Γ also stand for the longer waves that the mesh misses, so their shares, and those of the lowest frequencies, depend on the mesh. The four-phonon rates are sampled at random, so the lifetime and share of a mode that is scattered mostly that way can be far off.", "Tunnelling between branches is in the conductivity, and is left out of the shares of the heat and of the medians.", "The grains' walls are taken to scatter every phonon. The values by axis within one grain have the bulk crystal's tunnelling.", "Wavevectors q are in the reciprocal axes of the conventional cell.", "The remaining notes are on the crystal's structure and ground state.", "r²SCAN puts Cu's and Ag's filled d levels too high, so such a compound's gap is typically 0.6 to 1.1 eV too narrow, and can close."], "caution": "Some of these results are doubtful; see the notes after them.", "structure": {"cell": {"a": 5.457, "c": 10.252}, "sites": [["Cu", "4d", 0, 0.5, 0.25], ["Cd", "2a", 0, 0, 0], ["Si", "2b", 0, 0, 0.5], ["S", "8i", 0.2186, 0.2186, 0.3705]], "relaxed_in": "r²SCAN", "starting_structure": "a calculated one from the Alexandria database"}, "values": {"conductivity_W_per_m_K": 1.9, "conductivity_by_axis_W_per_m_K": {"a": 2.1, "b": 2.1, "c": 1.6}, "isotopically_pure_conductivity_W_per_m_K": 2.0, "conductivity_in_100_nm_grains_W_per_m_K": 1.2, "conductivity_by_axis_within_one_100_nm_grain_W_per_m_K": {"a": 1.4, "b": 1.4, "c": 1.0}, "frequency_below_which_heat_is_carried_in_100_nm_grains_cm-1": {"50%": 42, "90%": 75}, "percent_of_heat_by_the_lowest_three_branches_in_100_nm_grains": 86, "lattice_thermal_diffusivity_mm2_per_s": 0.93, "isochoric_heat_capacity_MJ_per_m3_K": 2.1, "heat_carriers": {"median_free_path_nm": 52, "median_speed_km_per_s": 2.5, "median_lifetime_ps": 20, "percent_of_heat_capacity_that_carries_half_the_heat": 0.25}, "frequency_below_which_heat_is_carried_cm-1": {"50%": 32, "90%": 63}, "percent_of_heat_by_frequency_cm-1": {"0 to 20": 20, "20 to 30": 22, "30 to 40": 19, "40 to 50": 22, "50 to 60": 7, "60 to 70": 4, "70 to 80": 2, "80 to 90": 1, "over 90": 4}, "percent_of_heat_by_branch": {"1": 33, "2": 32, "3": 26, "4": 2, "5": 2, "6": 2, "7 to 24": 3}, "modes_that_carry_the_most_heat": [{"branch": 3, "at": "q = (1/11, 0, 0)", "equivalent_wavevectors": 4, "frequency_cm-1": 28, "speed_km_per_s": 5.0, "lifetime_ps": 38, "percent_of_heat": 8.4}, {"branch": 2, "at": "q = (1/11, 0, 0)", "equivalent_wavevectors": 4, "frequency_cm-1": 17, "speed_km_per_s": 2.8, "lifetime_ps": 82, "percent_of_heat": 5.8}, {"branch": 1, "at": "q = (1/11, 0, 0)", "equivalent_wavevectors": 4, "frequency_cm-1": 16, "speed_km_per_s": 3.0, "lifetime_ps": 67, "percent_of_heat": 5.2}, {"branch": 3, "at": "q = (0, 0, 1/5)", "equivalent_wavevectors": 2, "frequency_cm-1": 30, "speed_km_per_s": 4.4, "lifetime_ps": 46, "percent_of_heat": 4.9}, {"branch": 3, "at": "q = (1/11, 1/11, 0)", "equivalent_wavevectors": 4, "frequency_cm-1": 42, "speed_km_per_s": 5.1, "lifetime_ps": 23, "percent_of_heat": 4.7}, {"branch": 3, "at": "q = (1/11, 0, 1/5)", "equivalent_wavevectors": 8, "frequency_cm-1": 43, "speed_km_per_s": 4.5, "lifetime_ps": 12, "percent_of_heat": 4.1}, {"branch": 1, "at": "q = (1/11, 0, 1/5)", "equivalent_wavevectors": 8, "frequency_cm-1": 17, "speed_km_per_s": 2.0, "lifetime_ps": 60, "percent_of_heat": 4.0}, {"branch": 2, "at": "q = (1/11, 0, 1/5)", "equivalent_wavevectors": 8, "frequency_cm-1": 27, "speed_km_per_s": 2.9, "lifetime_ps": 22, "percent_of_heat": 3.2}], "heat_capacity_weighted_anharmonic_linewidth_percent_of_frequency": 7.6, "cubic_forces_at_classical_thermal_displacements_percent_of_harmonic": 28, "four_phonon_percent_of_heat_carrying_phonons_scattering": 27, "tunnelling_percent_of_conductivity": 11}, "ground_state": {"method": "r²SCAN", "program": "our DFT code", "energy_above_hull_meV_per_atom": 0, "magnetic_order": "none"}, "repeats": [{"of": "the phonons' Boltzmann equation", "report": ["Lattice thermal conductivity at 600 K: 1.99 W/(m K), as a mean over directions. phono3py solved the phonons' Boltzmann equation with three-phonon and isotope scattering, and FourPhonon's rates of four-phonon scattering. The force constants were fitted to the forces of VASP's r²SCAN in 140 randomly displaced supercells, with Born charges found by perturbation theory in our DFT code with r²SCAN. VASP repeated the displaced supercells, on our DFT code's structure, and its restoring forces differ by 1.0%. The whole fit was made again, to its forces alone.", "It is 2.19 in the plane of a and b, and 1.61 along c.", "The heat capacity is 2.10 MJ/(m³ K). In displacements as large as classical thermal motion's, the cubic forces are 28% of the harmonic ones. The strongest bonds set that figure, which says little of a loosely held atom. Over all the modes, most of which carry little heat, the phonons' widths are on average 7.7% of their frequencies. Four-phonon collisions make 26% of the scattering of those that carry the heat.", "Half of the heat is carried by phonons below 32 cm⁻¹, and nine tenths below 62, in a spectrum that reaches 532 and whose widest gap runs from 383 to 476. Half is carried by free paths of over 56 nm, in modes that hold 0.22% of the heat capacity. Half is carried by phonons that are faster than 2.5 km/s, and half by those that live longer than 21 ps. These medians follow whichever modes still carry the heat, so more scattering can raise them.", "It would be 34% higher without four-phonon scattering, the same with one isotope of each element, and the same by relaxation times, which treat every collision as resisting the flow. Tunnelling between modes gives 11% of it, or 0.22 W/(m K), which is left out of the shares of the heat above. Our own correction for the longest sound waves, which phono3py's mesh samples poorly, gives 18% of it. In grains of 100 nm, whose walls scatter every phonon, it is 1.25 W/(m K), or 63% as much. Tunnelling isn't calculated again for the mean values without four-phonon scattering, with one isotope of each element and in grains, but is held at 0.22 W/(m K).", "At 600 K its phonons are strongly damped. Heat then also shifts their frequencies, which is left out, and can change the value by a third or more.", "Any Born charges are our DFT code's, and the same programs solved the Boltzmann equation for both."], "run_times": {"this_calculation": ["phono3py and FourPhonon, phonon Boltzmann transport with three-phonon scattering and randomly sampled four-phonon processes, after a fit of force constants to given forces (8 atoms, 1,210 three-phonon q-points): 3.3 min on 16 vCPUs (AMD EPYC)."]}}], "notes_on_the_results": {"notes": ["The conductivity would be 38% higher without four-phonon scattering, and unchanged in the relaxation-time approximation.", "Our own correction for the longest sound waves, which phono3py's mesh samples poorly, gives 17% of the conductivity.", "Tunnelling isn't calculated again for the mean values without four-phonon scattering, with one isotope of each element and in grains, but is held at 0.21 W/(m K).", "By the fitted force constants, the lowest optical mode at Γ is 61 cm⁻¹, moving the atoms mostly perpendicular to c, with 46% of its kinetic energy on Cd, 38% on Cu and 16% on S; and the lowest mode of the waves that double the cell, at q = (1/2, 0, 1/2), is 51 cm⁻¹, moving the atoms mostly along c, with 74% of its kinetic energy on Cd, 15% on S and 10% on Cu.", "At 600 K its phonons are strongly damped. Heat then also shifts their frequencies, which is left out, and can change the value by a third or more.", "A separate calculation of its harmonic spectrum, by frozen waves, found no imaginary mode at its own wavevectors."]}, "run_times": {"this_property": ["Our DFT code, r²SCAN single point, 70 runs: from 8 s (40 atoms, 9 k-points) to 25 s (40 atoms, 12 k-points) on 16 vCPUs (AMD EPYC), summing to 15 min.", "Our DFT code, r²SCAN single point, 74 runs: from 14 s (24 atoms, 12 k-points) to 41 s (40 atoms, 2×2×2 k-mesh) on 4 vCPUs (AMD EPYC), summing to 29 min.", "Our DFT code, r²SCAN DFPT permittivity and Born charges with their ground state (8 atoms, 147 k-points, further k-points of its own for the field's response): 22 s on 16 vCPUs (AMD EPYC).", "phono3py and FourPhonon, phonon Boltzmann transport with three-phonon scattering and randomly sampled four-phonon processes, after a fit of force constants to given forces (8 atoms, 1,210 three-phonon q-points): 3.3 min on 16 vCPUs (AMD EPYC)."]}}